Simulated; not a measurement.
{"formula": "La3O3(PO4)", "space_group": "C2/m", "property": "relaxed structure and formation energy", "method": {"name": "r²SCAN", "program": "dft", "known_error": "On oxides and halides in our tests, it missed measured formation enthalpies by 0.07 eV per atom and volumes by 1% on average. Its competing phases and elements may have used any of our builds. Put on one zero, their energies agreed within 0.13 meV per atom in nine of ten, but about one magnetic run in fifty ended in another state."}, "notes": ["The hull is built from a list of measured and predicted phases of these elements, in the same method. Most of those were relaxed by a learned potential and then loosely by DFT, which in a few left the potential's cell as it was.", "A label such as La1 counts that element's sites, in the structure's order.", "The formation energy is relative to double hcp La, black P (measured enthalpies usually start from red P or else from white P, which lies higher) and O₂ molecules.", "The gap in r²SCAN is typically 20 to 30% too narrow, by our tests."], "structure": {"cell": {"a": 13.199, "b": 13.64, "c": 12.447, "beta": 108.94}, "sites": [["La", "4g", 0, 0.1826, 0], ["La", "8j", 0.0026, 0.1702, 0.3121], ["La", "8j", 0.1529, 0.33, 0.554], ["La", "8j", 0.1762, 0.3454, 0.2263], ["La", "8j", 0.181, 0.3452, 0.8915], ["P", "4i", 0.1655, 0, 0.2598], ["P", "4i", 0.1688, 0, 0.8813], ["P", "4i", 0.4946, 0, 0.6812], ["O", "4h", 0, 0.2178, 0.5], ["O", "4i", 0.0746, 0, 0.3148], ["O", "4i", 0.1828, 0, 0.7621], ["O", "4i", 0.2726, 0, 0.3602], ["O", "4i", 0.2819, 0, 0.9722], ["O", "4i", 0.384, 0, 0.7015], ["O", "4i", 0.4153, 0, 0.203], ["O", "8j", 0.0005, 0.4065, 0.615], ["O", "8j", 0.0007, 0.2805, 0.1631], ["O", "8j", 0.1088, 0.0932, 0.8952], ["O", "8j", 0.1556, 0.0934, 0.1874], ["O", "8j", 0.164, 0.2458, 0.7234], ["O", "8j", 0.1685, 0.27, 0.0554], ["O", "8j", 0.1719, 0.2516, 0.3871]], "relaxed_in": "r²SCAN", "before_relaxation": {"source": "a calculated one from the Materials Project", "space_group": "Cm", "cell": {"a": 13.285, "b": 13.664, "c": 12.541, "beta": 108.59}, "sites": [["La", "4b", 0, 0.1542, 0], ["La", "4b", 0.0043, 0.155, 0.6628], ["La", "4b", 0.1427, 0.3432, 0.8844], ["La", "4b", 0.1459, 0.3452, 0.5455], ["La", "4b", 0.1712, 0.328, 0.2177], ["La", "4b", 0.3188, 0.1722, 0.4607], ["La", "4b", 0.3231, 0.1874, 0.7728], ["La", "4b", 0.3287, 0.171, 0.0854], ["La", "4b", 0.4759, 0.3284, 0.3268], ["P", "2a", 0.1544, 0, 0.5068], ["P", "2a", 0.1564, 0, 0.8864], ["P", "2a", 0.4859, 0, 0.6576], ["P", "2a", 0.4882, 0, 0.0363], ["P", "2a", 0.8181, 0, 0.4494], ["P", "2a", 0.8266, 0, 0.0883], ["O", "2a", 0.0472, 0, 0.7901], ["O", "2a", 0.0514, 0, 0.4016], ["O", "2a", 0.1335, 0, 0.001], ["O", "2a", 0.2496, 0, 0.4576], ["O", "2a", 0.3969, 0, 0.0916], ["O", "2a", 0.5191, 0, 0.5484], ["O", "2a", 0.5885, 0, 0.7615], ["O", "2a", 0.5943, 0, 0.1368], ["O", "2a", 0.7118, 0, 0.4789], ["O", "2a", 0.7344, 0, 0.9751], ["O", "2a", 0.9135, 0, 0.5598], ["O", "2a", 0.9349, 0, 0.0628], ["O", "4b", 0.151, 0.253, 0.3849], ["O", "4b", 0.154, 0.2723, 0.7176], ["O", "4b", 0.16, 0.0939, 0.5773], ["O", "4b", 0.1609, 0.2423, 0.0507], ["O", "4b", 0.2185, 0.0933, 0.8769], ["O", "4b", 0.3199, 0.4066, 0.381], ["O", "4b", 0.3216, 0.2839, 0.6098], ["O", "4b", 0.3227, 0.4059, 0.1546], ["O", "4b", 0.3244, 0.2819, 0.9362], ["O", "4b", 0.3249, 0.216, 0.273], ["O", "4b", 0.4214, 0.0935, 0.6597], ["O", "4b", 0.4784, 0.0941, 0.965], ["O", "4b", 0.486, 0.2456, 0.496], ["O", "4b", 0.4918, 0.2717, 0.8288], ["O", "4b", 0.4967, 0.2528, 0.1604]]}}, "values": {"formation_energy_eV_per_atom": -3.499, "energy_above_hull_meV_per_atom": 0, "cohesive_energy_eV_per_atom": 6.69, "band_gap_eV": 4.51, "gap_is_direct": true, "least_direct_gap_eV": 4.51, "density_g_per_cm3": 5.26, "volume_Å3_per_atom": 16.06, "magnetic_order": "none", "dimensions_of_bonding": 3, "is_polar": false, "nearest_neighbours_Å": {"P–O": 1.53, "La–O": 2.33}, "neighbours": {"La1": "8 O at 2.42 to 2.83 Å", "La2": "9 O (6 at 2.34 to 2.73 and 3 at 3.10 to 3.35 Å)", "La3 and La5": "7 O at 2.34 to 2.77 Å [more O from 3.27 Å]", "La4": "6 O at 2.33 to 2.79 Å [distorted LaO₆ trigonal prism; 2 more O at 3.43 to 3.47 Å]", "P1, P2 and P3": "4 O at 1.53 to 1.56 Å", "O1": "4 La (2 at 2.44 and 2 at 2.45 Å)", "O2, O4, O5, O6, O7, O8 and O10": "1 P at 1.53 to 1.56 Å and 2 La at 2.50 to 2.73 Å", "O3": "1 P at 1.55 Å and 4 La (2 at 2.79 and 2 at 3.28 Å)", "O9 and O13": "4 La at 2.33 to 2.45 Å", "O11": "1 P at 1.54 Å and 2 La at 2.77 and 2.83 Å", "O12": "4 La at 2.34 to 2.44 Å", "O14": "4 La at 2.39 to 2.45 Å"}, "shortest_distances_of_other_pairs_Å": {"La–P": 3.37, "La–La": 3.7}, "lowest_mixture_of_other_formulas": [{"formula": "LaPO4", "space_group": "P2_1/c", "share_of_atoms": 0.545, "formation_energy_eV_per_atom": -3.298, "structure_is_from": "the Materials Project"}, {"formula": "La2O3", "space_group": "P-3m1", "share_of_atoms": 0.455, "formation_energy_eV_per_atom": -3.683, "structure_is_from": "the Materials Project"}], "energy_above_that_mixture_meV_per_atom": -27}, "notes_on_the_results": {"notes": ["DFT reaches this structure both by itself and after a learned potential has taken the relaxation's first steps. No distortion of lower symmetry was looked for, except any that an order of spins or orbitals brings, so the crystal may be unstable against one.", "The crystal's relaxation began in space group Cm with 66 atoms in the primitive cell, and ended within 0.03 Å of the higher symmetry of space group C2/m.", "Through its 6 to 9 O, each La shares faces with 0 to 3 La, edges with 2 to 6 La and 0 to 2 P, and corners with 0 to 4 La and 1 to 4 P. Through their 4 O, P1 and P2 each share edges with 2 La, and corners with 6 La. Through its 4 O, P3 shares corners with 10 La.", "No other structure of this formula was found to lie lower.", "No moments survive from a start with parallel spins.", "The band gap is direct, at Γ. The valence bands are as high at the zone-boundary point k = (0, 1, 0), to within 0.01 eV. Here k is in the reciprocal axes of the conventional cell."]}, "run_times": {"relaxation_and_ground_state": ["The learned potential PET-MAD, first guess at the structure, which DFT may not use (66 atoms): 98 s on 4 vCPUs (AMD EPYC).", "r²SCAN single point, 2 runs (66 atoms, 12 k-points, spin-polarised): 23 to 43 s each on 16 vCPUs (AMD EPYC).", "r²SCAN relaxation, 3 runs (66 atoms): from 32 s (9 k-points, 5 steps) to 58 s (12 k-points, 9 steps) on 16 vCPUs (AMD EPYC), summing to 2.1 min.", "r²SCAN single point with band energies, 2 runs (66 atoms, 12 k-points): 37 s (bands at 21 k-points) and 86 s (bands at 56 k-points) on 16 vCPUs (AMD EPYC).", "Together these used 91 vCPU-minutes."]}}